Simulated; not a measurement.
{"formula": "GdTa0.125Nb0.875O4", "space_group": "C2/c", "property": "random alloy", "of": {"alloy": "GdTa1-xNbxO4", "x": 0.875}, "method": {"name": "r²SCAN on a special quasirandom cell of 96 atoms, at 0 K and without the entropy of mixing; the gap is HSE06's without spin–orbit coupling, from that cell's highest filled level to its lowest empty one", "program": "The DFT code, and icet 4.0 for the arrangement", "known_error": "In our tests on 35 oxides of early transition metals to which it gave over 4 eV, HSE06's gap was always wider than the measured one, mostly an edge of absorption, by 1.0 eV on average."}, "notes": ["The gap is that of one small arrangement, whose outermost levels may lie on a few atoms, so it can differ in a larger cell.", "In our tests two codes' mixing energies differed by up to 1.3 meV per atom, which here would be 0.07 eV in the interaction parameter.", "r²SCAN can choose the wrong magnetic order for an end member, or give one to a crystal that really has none.", "The cell holds only 2 Ta atoms, so it is a rough stand-in for a random alloy.", "The distances are means over each shared site's 4 nearest atoms."], "structure": {"cell": {"a": 7.133, "b": 11.113, "c": 5.12, "beta": 131.39}, "sites": [["Gd", "4e", 0, 0.1291, 0.25], [{"Ta": 0.125, "Nb": 0.875}, "4e", 0, 0.606, 0.25], ["O", "8f", 0.1566, 0.2911, 0.6609], ["O", "8f", 0.2437, 0.4676, 0.1987]], "relaxed_in": "r²SCAN", "starting_structure": "one between the relaxed GdTaO4 and GdNbO4, both begun in the structure of GdTaO4, which is a calculated one from the Materials Project"}, "values": {"band_gap_eV": 5.27, "mixing_energy_meV_per_atom": 0.2, "interaction_parameter_eV_per_shared_site": 0.009, "formation_energy_eV_per_atom": -3.424, "net_spin_moment_μB_per_atom": 0.0, "mean_sizes_of_spin_moments_in_atomic_spheres_μB": {"Gd": 6.88}, "density_g_per_cm3": 7.09, "volume_Å3_per_atom": 12.69, "volume_above_vegards_law_percent": 0.0, "mean_nearest_neighbour_distances_Å": {"Ta–O": 1.89, "Nb–O": 1.89}}, "ground_state": {"method": "r²SCAN", "program": "dft", "energy_above_hull_meV_per_atom": 0}, "notes_on_the_results": {"notes": ["The cell's spins were started in the antiferromagnetic order that was found for GdNbO4. No other start was tried, so a lower state may exist, and a real alloy's spins may be disordered. The mixing energy is taken from each end member's own lowest state, which for GdTaO4 is antiferromagnetic.", "The structure is the supercell's average, in GdTaO4's symmetry, and the atoms lie up to 0.04 Å from its sites. A learned potential took the relaxation's first steps, and DFT finished it.", "The formation energy is relative to ferromagnetic hcp Gd, bcc Nb, bcc Ta and O₂ molecules."]}, "run_times": {"this_property": ["r²SCAN single point, 8 runs (spin-polarised): from 6 s (12 atoms, 60 k-points) to 31 s (12 atoms, 288 k-points) on 4 vCPUs (AMD EPYC), summing to 2.1 min.", "r²SCAN single point, 7 runs (spin-polarised): from 7 s to 9 s (both of those: 24 atoms, 30 k-points, light settings) on 16 vCPUs (AMD EPYC), summing to 55 s.", "r²SCAN relaxation (12 atoms, 60 k-points, spin-polarised, 6 steps): 34 s on 4 vCPUs (Intel Xeon Platinum 8488C).", "r²SCAN single point with band energies, 4 runs (12 atoms, spin-polarised): from 13 s (45 k-points, bands at 13 k-points) to 1.9 min (288 k-points, bands at 27 k-points) on 4 vCPUs, summing to 3.7 min.", "r²SCAN+SOC single point with band energies (12 atoms, 45 k-points, bands at 13 k-points): 3.8 min on 4 vCPUs (Intel Xeon 6975P-C).", "The learned potential PET-OMat, first guess at the structure, which DFT may not use (12 atoms): 6 s on 4 vCPUs (AMD EPYC).", "r²SCAN single point, 7 runs (spin-polarised): from 12 s (12 atoms, 60 k-points, light settings) to 25 s (24 atoms, 30 k-points, light settings) on 4 vCPUs (Intel Xeon), summing to 2.1 min.", "r²SCAN single point, 9 runs (spin-polarised): from 8 s (24 atoms, 30 k-points, light settings) to 8.6 min (96 atoms, 48 k-points) on 16 vCPUs (Intel Xeon), summing to 10 min.", "r²SCAN relaxation, 2 runs (spin-polarised): 14 s (12 atoms, 60 k-points, 7 steps) and 3.5 min (96 atoms, 8 k-points, 6 steps) on 16 vCPUs (Intel Xeon).", "r²SCAN single point with band energies, 5 runs (spin-polarised): from 25 s (12 atoms, 256 k-points, bands at 27 k-points) to 20 min (96 atoms, 48 k-points, bands at 49 k-points) on 16 vCPUs (Intel Xeon), summing to 32 min.", "The learned potential PET-OMat, relaxations of the shaken end members, with the choice of their supercell (96 atoms): 45 s on 4 vCPUs (AMD EPYC).", "icet and the learned potential PET-OMat, search for a special quasirandom structure, and its relaxation to start DFT from (96 atoms): 50 s on 4 vCPUs (AMD EPYC).", "HSE06 single point with band energies (96 atoms, 4 k-points, bands at 1 k-point, spin-polarised): 3.6 min on 32 vCPUs (Intel Xeon).", "Together these used 15 vCPU-hours.", "Of these, the runs added for a random alloy's supercell (methods run: r²SCAN, a learned potential, HSE06) used 15 vCPU-hours.", "A calculation may also rest on runs that weren't added for it.", "Its runs, timed or not, include those on its pure end members."]}}